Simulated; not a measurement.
{"formula": "La2ZnSnS5", "space_group": "Cmc2_1", "property": "relaxed structure and formation energy", "method": {"name": "r²SCAN", "program": "dft", "known_error": "On compounds other than oxides and halides in our tests, it missed measured formation enthalpies by 0.06 eV per atom and volumes by 1.6% on average. Its competing phases and elements may have used any of our builds. Put on one zero, their energies agreed within 0.13 meV per atom in nine of ten, but about one magnetic run in fifty ended in another state."}, "notes": ["The values with spin–orbit coupling rest on a further run, with no atom moved. All the others leave it out.", "The hull is built from a list of measured and predicted phases of these elements, in the same method. Most of those were relaxed by a learned potential and then loosely by DFT, which in a few left the potential's cell as it was.", "A label such as La1 counts that element's sites, in the structure's order.", "Our list of phases has no other structure of this formula, so none was compared."], "structure": {"cell": {"a": 4.027, "b": 17.58, "c": 11.782}, "sites": [["La", "4a", 0, 0.1093, 0], ["La", "4a", 0, 0.1255, 0.38], ["Zn", "4a", 0, 0.4478, 0.2332], ["Sn", "4a", 0, 0.2056, 0.6729], ["S", "4a", 0, 0.0409, 0.6325], ["S", "4a", 0, 0.2869, 0.004], ["S", "4a", 0, 0.3255, 0.3396], ["S", "4a", 0, 0.3623, 0.6848], ["S", "4a", 0, 0.4937, 0.9102]], "relaxed_in": "r²SCAN", "before_relaxation": {"source": "a calculated one from the Alexandria database", "space_group": "Cmc2_1", "cell": {"a": 4.026, "b": 17.692, "c": 11.777}, "sites": [["La", "4a", 0, 0.1088, 0], ["La", "4a", 0, 0.1244, 0.3802], ["Zn", "4a", 0, 0.4473, 0.2316], ["Sn", "4a", 0, 0.2059, 0.6723], ["S", "4a", 0, 0.0421, 0.6277], ["S", "4a", 0, 0.2866, 0.0012], ["S", "4a", 0, 0.3262, 0.341], ["S", "4a", 0, 0.3635, 0.6845], ["S", "4a", 0, 0.4939, 0.9101]]}}, "values": {"formation_energy_eV_per_atom": -1.641, "energy_above_hull_meV_per_atom": 83, "cohesive_energy_eV_per_atom": 4.68, "band_gap_eV": 0.8, "gap_is_direct": false, "least_direct_gap_eV": 1.06, "density_g_per_cm3": 4.95, "volume_Å3_per_atom": 23.17, "magnetic_order": "none", "formation_energy_with_spin_orbit_eV_per_atom": -1.639, "band_gap_with_spin_orbit_eV": 0.79, "least_direct_gap_with_spin_orbit_eV": 1.06, "dimensions_of_bonding": 3, "is_polar": true, "nearest_neighbours_Å": {"Zn–S": 2.33, "Sn–S": 2.76, "La–S": 2.93}, "neighbours": {"La1": "8 S at 2.99 to 3.12 Å", "La2": "8 S at 2.93 to 3.55 Å [1 more S at 4.13 Å]", "Zn": "4 S (1 at 2.33, 2 at 2.35 and 1 at 2.49 Å) [ZnS₄, with angles of 86, 109, 115 and 118°]", "Sn": "6 S at 2.76 to 2.93 Å [SnS₆ octahedron, angles 86 to 99°]", "S1": "2 Zn at 2.35 Å (118° apart), 1 Sn at 2.93 Å and 2 La at 3.07 and 3.33 Å", "S2": "2 Sn at 2.83 Å and 3 La (2 at 2.93 and 1 at 3.12 Å)", "S3": "1 Zn at 2.49 Å, 2 Sn at 2.87 Å and 3 La (2 at 2.99 and 1 at 3.55 Å)", "S4": "1 Sn at 2.76 Å and 4 La (2 at 3.01 and 2 at 3.06 Å)", "S5": "1 Zn at 2.33 Å and 4 La (2 at 2.93 and 2 at 3.05 Å)"}, "shortest_distances_of_other_pairs_Å": {"Zn–Sn": 3.44, "La–Sn": 3.73, "La–Zn": 3.87}, "lowest_mixture_of_other_formulas": [{"formula": "La2S3", "space_group": "Pnma", "share_of_atoms": 0.556, "formation_energy_eV_per_atom": -2.517, "structure_is_from": "the Materials Project"}, {"formula": "SnS", "space_group": "Pnma", "share_of_atoms": 0.222, "formation_energy_eV_per_atom": -0.488, "structure_is_from": "the Materials Project"}, {"formula": "ZnS", "space_group": "F-43m", "share_of_atoms": 0.222, "formation_energy_eV_per_atom": -0.982, "structure_is_from": "the Materials Project"}], "energy_above_that_mixture_meV_per_atom": 83}, "notes_on_the_results": {"notes": ["DFT reaches this structure both by itself and after a learned potential has taken the relaxation's first steps. No distortion of lower symmetry was looked for, except any that an order of spins or orbitals brings, so the crystal may be unstable against one.", "Through its 8 S, La1 shares faces with 3 La, edges with 3 La, 2 Zn and 3 Sn, and corners with 4 La, 2 Zn and 3 Sn. Through its 8 S, La2 shares faces with 3 La and 1 Sn, edges with 3 La and 2 Sn, and corners with 4 La, 5 Zn and 2 Sn. Through its 4 S, Zn shares edges with 2 La and 2 Sn, and corners with 7 La and 2 Zn (Zn–S–Zn 118°). Through its 6 S, Sn shares a face with 1 La, edges with 5 La, 2 Zn and 2 Sn, and corners with 5 La.", "The formation energy is relative to double hcp La, hcp Zn, grey Sn and orthorhombic S₈.", "No moments survive from a start with parallel spins.", "The band gap is indirect, from a point near k = (0.29, 1, 0) to the zone-boundary point k = (0, 1, 0). The least direct gap lies at the zone-boundary point k = (0, 1, 0). Here k is in the reciprocal axes of the conventional cell.", "At its size, the gap in r²SCAN is typically 20 to 40% too narrow, by our tests, and can be under half the real one."]}, "run_times": {"relaxation_and_ground_state": ["The learned potential PET-MAD, first guess at the structure, which DFT may not use (18 atoms): 12 s on 4 vCPUs (AMD EPYC).", "r²SCAN single point, 4 runs (18 atoms): from 20 s (48 k-points) to 43 s (120 k-points) on 4 vCPUs (AMD EPYC), summing to 2.2 min.", "r²SCAN single point, 2 runs (18 atoms, 160 k-points): 14 to 15 s each on 16 vCPUs (AMD EPYC).", "r²SCAN relaxation (18 atoms, 81 k-points, 7 steps): 24 s on 16 vCPUs (AMD EPYC).", "r²SCAN relaxation (18 atoms, 24 k-points, 4 steps): 32 s on 4 vCPUs (AMD EPYC).", "r²SCAN single point with band energies, 3 runs (18 atoms, 81 k-points): from 14 s (bands at 20 k-points) to 23 s (bands at 86 k-points) on 16 vCPUs (AMD EPYC), summing to 52 s.", "r²SCAN+SOC single point with band energies (18 atoms, 48 k-points, bands at 12 k-points): 36 s on 16 vCPUs (AMD EPYC).", "Together these used 49 vCPU-minutes."]}}